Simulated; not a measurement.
{"formula": "Ga4AlSb5", "space_group": "R3m", "property": "point defect", "of": {"defect": "Sb vacancy", "site": ["Sb", "3a", 0, 0, 0.2503]}, "method": {"name": "HSE06 supercell at one k-point, with the atoms held where r²SCAN+rVV10 left them after a search in PBEsol, and corrected for its size", "program": "VASP 6.6.1, with our DFT code for the band gap and the permittivities, and pydefect 0.10.1 for the correction", "known_error": "Seven anion vacancies' levels were 0.5 eV from measured ones on average."}, "notes": ["The remaining notes are on the crystal's structure and ground state.", "Without spin–orbit coupling, a narrow gap in r²SCAN+rVV10 of a compound of Sb, Te, Hg or Tl can be too wide as well as too narrow.", "With spin–orbit coupling a gap in r²SCAN+rVV10 is usually too narrow, so it needn't be nearer the real one than the gap without."], "caution": "Some of these results are doubtful; see the notes after them.", "values": {"host_band_gap_eV": 0.96, "stable_charges": [1, -1, -2, -3], "transition_levels": [{"charges": "+1/-1", "above_valence_band_eV": 0.47, "below_conduction_band_eV": 0.5}, {"charges": "-1/-2", "above_valence_band_eV": 0.49, "below_conduction_band_eV": 0.47}, {"charges": "-2/-3", "above_valence_band_eV": 0.51, "below_conduction_band_eV": 0.46}]}, "structure": {"cell": {"a": 4.325, "c": 52.961}, "sites": [["Ga", "3a", 0, 0, 0], ["Ga", "3a", 0, 0, 0.2004], ["Ga", "3a", 0, 0, 0.3998], ["Ga", "3a", 0, 0, 0.6002], ["Al", "3a", 0, 0, 0.8], ["Sb", "3a", 0, 0, 0.0499], ["Sb", "3a", 0, 0, 0.2503], ["Sb", "3a", 0, 0, 0.4498], ["Sb", "3a", 0, 0, 0.6501], ["Sb", "3a", 0, 0, 0.8504]], "relaxed_in": "r²SCAN+rVV10", "starting_structure": "a guess, made by putting other elements into another crystal's structure, and relaxing or resizing it with learned potentials"}, "ground_state": {"method": "r²SCAN+rVV10", "program": "our DFT code", "energy_above_hull_meV_per_atom": 1, "magnetic_order": "none"}, "notes_on_the_results": {"notes": ["Charges from +3 to −3 were calculated, in a supercell of 70 atoms whose images lie 11.4 Å apart. There, at one mean-value k-point, away from Γ, VASP relaxed 24 defect structures with PBEsol, and then, with r²SCAN+rVV10, the best at each charge that the defect held. A relaxation stops, often at its first step in the second functional, once it is predicted to gain under 4 meV more in the first or 8 meV in the second, and that gain is counted. One that runs out of steps may have up to 50 meV left. The size correction (after Kumagai and Oba) uses a static permittivity of 15.0 to 15.2 by axis. Of three sites it is on the one that is lowest at a charge of +3, by 0.00 and 0.12 eV in PBEsol. Its other charges were started only there, and on another site its levels may differ. Of the five sites that Sb has, only three were calculated.", "VASP then ran HSE06 on six of the defect's structures and on the perfect cell, with the atoms held. Those are the states that were stable in r²SCAN or might become so, and the hybrid hasn't tested any other charge. The valence-band top is the perfect cell's highest level, moved by r²SCAN's step from its k-point to the true top, and the gap of 1.0 eV is HSE06's by our DFT code. These values leave out spin–orbit coupling, which narrows the ground state's gap by 0.21 eV.", "As the Fermi level rises through the gap, the defect's charge goes from +1 to −1, then −2, then −3. (+1/−1) lies 0.47 eV above the valence-band top and 0.50 eV below the conduction-band bottom. It takes more than one electron at once (negative U), and there the charge 0 lies 0.20 eV higher. (−1/−2) lies 0.49 eV above the valence-band top and 0.47 eV below the conduction-band bottom. (−2/−3) lies 0.51 eV above the valence-band top and 0.46 eV below the conduction-band bottom.", "Counting from the valence-band top, the study from r²SCAN+rVV10's energies, in the same gap, has (+1/−1) at 0.25 eV; (−1/−3) at 0.33 eV.", "At a charge of +1, its 4 nearest Ga (at first 2.64 Å away) move by up to 0.5 Å outwards and 0.6 Å inwards. At a charge of −1, its 4 nearest Ga (at first 2.64 Å away) move about 0.55 Å inwards. At a charge of −2, with one unpaired electron and 38% of the atoms' spin on two Sb, one Ga atom nearby moves 2.9 Å, into the empty site, and then has 3 Ga at 2.45 Å. At a charge of −3, one Ga atom nearby moves 2.9 Å, into the empty site, and then has 3 Ga at 2.44 Å.", "At a charge of −2 a carrier has a wide orbital, which in so small a cell gains up to 0.07 eV too much by exchange with itself, so it may be bound that much less.", "At a charge of −2 and −3 it has in effect become Ga on Sb's site beside a vacancy of Ga. No barrier to that change was calculated, so a plain vacancy may persist, with other levels. Only the nearest neighbours are listed, so longer bonds may be left out.", "The charge −2 is stable by only 0.01 eV, which is within this method's error, so it may not be stable at all."]}, "run_times": {"this_property": ["Our DFT code, r²SCAN single point, 2 runs (10 atoms): 9 s (49 k-points) and 15 s (169 k-points) on 4 vCPUs (AMD EPYC).", "Our DFT code, r²SCAN single point with band energies, 3 runs (10 atoms, 100 k-points): from 14 s (bands at 7 k-points) to 27 s (bands at 55 k-points) on 4 vCPUs (AMD EPYC), summing to 57 s.", "Our DFT code, HSE06 single point with band energies (10 atoms, 64 k-points, bands at 2 k-points): 2.0 min on 16 vCPUs (AMD EPYC).", "Our DFT code, r²SCAN DFPT Γ-point phonons, permittivity and Born charges with their ground state (10 atoms, 169 k-points, further k-points of its own for the field's response): 4.4 min on 16 vCPUs (AMD EPYC).", "pydefect, finite-size charge corrections, 32 runs: 2 to 5 s each on 4 vCPUs, summing to 74 s.", "Its runs, timed or not, include those on the perfect crystal, and the semilocal search for the defect's structures."]}}